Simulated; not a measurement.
{"formula": "SrCa3S4", "space_group": "Cmmm", "property": "effective masses", "method": {"name": "r²SCAN without spin–orbit coupling or phonons, as the bare bands' conductivity masses, averaged over each edge's carriers at 300 K", "program": "The DFT code and BoltzTraP2 26.3.1", "known_error": "In our tests against HSE06 with spin–orbit coupling, r²SCAN's mean masses were 8% off for the electrons of 12 semiconductors and 13% off for the holes of nine, which were mostly too light."}, "notes": ["A carrier's mass is the harmonic mean over directions.", "The distance to the next band is the least at one k-point, among the states within 0.1 eV of the edge.", "Coordinates of k are in the reciprocal axes of the conventional cell.", "The remaining notes are on the crystal's structure and ground state.", "The gap in r²SCAN is typically 20 to 30% too narrow, by our tests."], "structure": {"cell": {"a": 8.187, "b": 11.575, "c": 4.09}, "sites": [["Sr", "2a", 0, 0, 0], ["Ca", "2b", 0.5, 0, 0], ["Ca", "4f", 0.25, 0.25, 0.5], ["S", "4h", 0.259, 0, 0.5], ["S", "4i", 0, 0.2545, 0]], "relaxed_in": "r²SCAN", "starting_structure": "a calculated one from the Alexandria database"}, "values": {"electron_mass_mₑ": 0.45, "electron_masses_by_direction_mₑ": {"along b": 0.43, "along a": 0.46, "along c": 0.46}, "electron_density_of_states_mass_mₑ": 0.89, "effective_density_of_conduction_states_at_300_K_per_cm3": 2.1e+19, "conduction_bottom_at": "zone-boundary point k = (0, 1, 0.5)", "distance_to_the_next_conduction_band_eV": 0.02, "hole_mass_mₑ": 0.9, "hole_masses_by_direction_mₑ": {"along c": 0.88, "along a": 0.9, "along b": 0.93}, "hole_density_of_states_mass_mₑ": 1.6, "effective_density_of_valence_states_at_300_K_per_cm3": 5.2e+19, "valence_top_at": "Γ", "distance_to_the_next_valence_band_eV": 0.0}, "ground_state": {"method": "r²SCAN", "program": "dft", "energy_above_hull_meV_per_atom": 15, "magnetic_order": "none"}, "notes_on_the_results": {"notes": ["The conduction band comes within 0.02 eV of its bottom at Γ too."]}, "run_times": {"this_property": ["r²SCAN single point with band energies (8 atoms, 54 k-points, bands at 54 k-points): 13 s on 4 vCPUs (AMD EPYC).", "r²SCAN single point with band energies, 5 runs (8 atoms, 54 k-points): from 7 s (bands at 320 k-points) to 14 s (bands at 213 k-points) on 16 vCPUs (AMD EPYC), summing to 45 s.", "BoltzTraP2, band interpolation and Boltzmann transport (8 atoms, 5 bands, 739 irreducible k-points): 24 s on 4 vCPUs (Intel Xeon).", "Together these used 14 vCPU-minutes."]}}